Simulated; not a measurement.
{"formula": "La9ScIn2", "space_group": "P4/mmm", "property": "magnetic ground state among collinear orders", "method": {"name": "r²SCAN", "program": "dft", "known_error": "On metals with no moment on V to Ni or in an f shell in our tests, it told rightly whether a magnet has a net moment or is an antiferromagnet in 4 of 7, gave moments to 7 of 18 that have no magnetic order, and made weak magnets' moments several times too large. Its competing phases and elements may have used any of our builds. Put on one zero, their energies agreed within 0.13 meV per atom in nine of ten, but about one magnetic run in fifty ended in another state."}, "notes": ["The moments are spins alone, and a site's is that within a sphere whose radius is about 0.4 of its atom's shortest bond.", "A label such as La3 counts that element's sites, in the structure's order."], "caution": "Some of these results are doubtful; see the notes after them.", "structure": {"cell": {"a": 5.089, "c": 15.372}, "sites": [["La", "1a", 0, 0, 0], ["La", "2e", 0, 0.5, 0.5], ["La", "2g", 0, 0, 0.3333], ["La", "4i", 0, 0.5, 0.1684], ["Sc", "1c", 0.5, 0.5, 0], ["In", "2h", 0.5, 0.5, 0.3363]], "relaxed_in": "r²SCAN", "starting_structure": "a calculated one from the Alexandria database"}, "values": {"magnetic_order": "antiferromagnetic", "kind_of_order_is_decided_in_this_method": true, "net_moment_μB_per_formula_unit": 0.0, "site_moments_μB": {"La3": [0.24, -0.24], "La4": [0.09, -0.09]}, "list_of_orders": [{"order": "the ground state's order (spins opposed in none of the La3–La3 pairs at 5.09 Å, all at 5.13 Å and all at 10.25 Å)", "energy_meV_per_magnetic_atom": -19.5}, {"order": "spins opposed in none of the La3–La3 pairs at 5.09 Å, none at 5.13 Å and all at 10.25 Å", "energy_meV_per_magnetic_atom": -15.9}, {"order": "no moments", "energy_meV_per_magnetic_atom": 0}]}, "ground_state": {"method": "r²SCAN", "program": "dft", "energy_above_hull_meV_per_atom": 30}, "notes_on_the_results": {"notes": ["By their coarse meshes of k-points, the list's energies can be several meV off.", "Spins are parallel out to 5.09 Å, and opposed in all of the La3–La3 pairs at 5.13 Å and in none at 7.20 Å. The spins form alternating (001) layers, 5.1 to 10.2 Å apart. DFT often gives a metal weak moments that the real one lacks, so this one's may not be real.", "This is the lowest state found from 14 collinear starts. The list's distances and energies, per magnetic atom, are from rougher runs with fewer k-points, on the structure relaxed from parallel spins. With the full k-points, and relaxed only where that promised a gain, this state lies 17.6 meV per magnetic atom below the state without moments. Relaxing this order promised next to no gain, so its structure is the one to which the parallel start relaxed. The atoms that count as magnetic here are 2/9 of the La."]}}